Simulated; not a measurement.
{"formula": "Sr2TaVO6", "space_group": "P2_1/c", "property": "altermagnetism and spin splitting", "method": {"name": "r²SCAN+U (U = 1 eV on V)", "program": "dft", "known_error": "Its classing of a given order agreed with a second analysis for all 137 antiferromagnets in our tests, so it is as sure as the calculated order and structure."}, "notes": ["In the calculated order, spins are opposed in half of the V–V pairs at 5.59 Å and in all at 5.62 Å. The real crystal's pattern can be another.", "The values leave out spin–orbit coupling.", "The remaining notes are on the crystal's structure and ground state.", "The crystal's structure is within 0.1 Å of space group C2/m.", "In our tests on oxides, the gap in r²SCAN with a U missed measured ones by 0.5 eV on average, and was about as often too wide as too narrow.", "r²SCAN+U can choose the wrong magnetic order, or give one to a crystal that really has none."], "values": {"is_altermagnet": false, "largest_spin_moment_within_a_sphere_μB": 1.47, "best_other_order_less_best_altermagnet_meV_per_magnetic_atom": null}, "structure": {"cell": {"a": 5.646, "b": 5.62, "c": 9.67, "beta": 125.68}, "sites": [["Sr", "4e", 0.2483, 0.0015, 0.7503], ["Ta", "2a", 0, 0, 0], ["V", "2d", 0.5, 0, 0.5], ["O", "4e", 0.2188, 0.2524, 0.4762], ["O", "4e", 0.2292, 0.7483, 0.4773], ["O", "4e", 0.2949, 0.0009, 0.2504]], "relaxed_in": "r²SCAN+U (U = 1 eV on V)", "starting_structure": "a calculated one from the Alexandria database"}, "ground_state": {"method": "r²SCAN+U", "program": "dft", "energy_above_hull_meV_per_atom": 0, "magnetic_order": "antiferromagnetic"}, "notes_on_the_results": {"notes": ["It isn't an altermagnet, since a translation takes one spin's atoms to the other's, which makes the two spins' bands the same at every k-point."]}}